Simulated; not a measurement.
{"formula": "Cs7Au4At", "space_group": "Cm", "property": "Mössbauer parameters", "of": {"nucleus": "197Au"}, "method": {"name": "r²SCAN", "program": "dft", "known_error": "Those of linear gold(I) were 11 to 38% too small, and those of square-planar gold(III) up to 1.9 mm/s off, most of all where the measured one is near zero."}, "notes": ["Spin–orbit coupling is left out, which can move the gradients at and beside Au and At. In our tests it moved some heavy elements' by next to nothing, and Bi's in Bi₂Se₃ by over half.", "The line was fitted to shifts from −1.47 to +2.45 mm/s, so one outside that range may be further off.", "The remaining notes are on the crystal's structure and ground state.", "Nearly all the compounds of At from which the hull is built are copies of like elements' compounds, so a missing competing phase is likelier than usual.", "Spin–orbit coupling, left out unless a result names it, is strong in At. In our r²SCAN tests it raised four astatides' formation energies by 0.2 eV per At atom, lowered KAtF₄'s by as much, and narrowed the astatides' gaps by up to 0.9 eV."], "caution": "Some of these results are doubtful; see the notes after them.", "values": {"sites": {"Au1": {"isomer_shift_mm_per_s": null, "quadrupole_splitting_mm_per_s": -0.63, "Vzz_1e21_V_per_m2": -5.9, "asymmetry": 0.01, "Vzz_axis": "at 61° to its shortest bond (to Cs)"}, "Au2": {"isomer_shift_mm_per_s": null, "quadrupole_splitting_mm_per_s": -0.31, "Vzz_1e21_V_per_m2": -2.8, "asymmetry": 0.51, "Vzz_axis": "at 52° to its shortest bond (to Cs)"}, "Au3": {"isomer_shift_mm_per_s": null, "quadrupole_splitting_mm_per_s": -0.63, "Vzz_1e21_V_per_m2": -5.64, "asymmetry": 0.54, "Vzz_axis": "at 52° to its shortest bond (to Cs)"}, "Au4": {"isomer_shift_mm_per_s": null, "quadrupole_splitting_mm_per_s": 0.73, "Vzz_1e21_V_per_m2": 6.91, "asymmetry": 0.08, "Vzz_axis": "at 27° to its shortest bond (to Cs)"}}}, "structure": {"cell": {"a": 17.482, "b": 4.98, "c": 15.588, "beta": 106.14}, "sites": [["Cs", "2a", 0, 0, 0], ["Cs", "2a", 0.0527, 0, 0.2862], ["Cs", "2a", 0.2565, 0, 0.898], ["Cs", "2a", 0.3665, 0, 0.3941], ["Cs", "2a", 0.4957, 0, 0.6959], ["Cs", "2a", 0.6718, 0, 0.5477], ["Cs", "2a", 0.7616, 0, 0.1414], ["Au", "2a", 0.016, 0, 0.515], ["Au", "2a", 0.4088, 0, 0.131], ["Au", "2a", 0.619, 0, 0.9264], ["Au", "2a", 0.7094, 0, 0.3423], ["At", "2a", 0.8486, 0, 0.7596]], "relaxed_in": "r²SCAN", "starting_structure": "a guess, made by putting other elements into another crystal's structure, with its cell estimated from like compounds, by learned potentials and a fit to DFT's volumes"}, "ground_state": {"method": "r²SCAN", "program": "dft", "energy_above_hull_meV_per_atom": 55, "magnetic_order": "none"}, "notes_on_the_results": {"notes": ["The parameters are for atoms at rest. Velocities are for the γ ray of 77.3 keV. The splitting has the sign of eQVzz, for the ground level's tabulated quadrupole moment Q of +547 mb (Stone, IAEA, INDC(NDS)-0833, 2021). A site's number counts its element's sites in the structure's order.", "At Au1 the isomer shift comes out as +7.80 mm/s.", "At Au2 the isomer shift comes out as +7.49 mm/s.", "At Au2, a coarser mesh of k-points changes the quadrupole splitting by 0.03 mm/s.", "At Au3 the isomer shift comes out as +8.27 mm/s.", "At Au4 the isomer shift comes out as +8.24 mm/s.", "By Löwdin's projections in the DFT code, Au1's d orbitals hold 9.83 electrons, and dxy + dx²−y² − (dxz + dyz)/2 − dz² is 0.00, with z along the axis of Vzz; Au3's d orbitals hold 9.82 electrons, and dxy + dx²−y² − (dxz + dyz)/2 − dz² is 0.00, with z along the axis of Vzz; Au4's d orbitals hold 9.81 electrons, and dxy + dx²−y² − (dxz + dyz)/2 − dz² is +0.02, with z along the axis of Vzz. These counts move charge from anions to cations, so they compare only between sites with like neighbours, and to about 0.03 electron. A positive imbalance makes Vzz more positive, but uneven p orbitals, which aren't counted, often outweigh it.", "The isomer shift is against a source in Pt, from the density at the nucleus by a straight line that is fitted to the measured shifts of 12 sites. It misses those by nearly a fifth of their range, so the shift isn't given as a value."]}, "run_times": {"this_property": ["r²SCAN single point with electric field gradients (12 atoms, 320 k-points): 94 s on 16 vCPUs (Intel Xeon).", "r²SCAN single point with electric field gradients on a coarser k-mesh as a check (12 atoms, 160 k-points): 4.5 min on 4 vCPUs (Intel Xeon).", "r²SCAN single point (12 atoms, 160 k-points): 77 s on 16 vCPUs (Intel Xeon).", "Together these used 64 vCPU-minutes."]}}